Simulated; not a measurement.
{"formula": "Ca2Al3Si", "space_group": "R-3m", "property": "relaxed structure and formation energy", "method": {"name": "r²SCAN", "program": "dft", "known_error": "On alloys and other crystals with few anions or none in our tests, it missed measured formation enthalpies by 0.05 eV per atom and volumes by 1.5% on average. Its competing phases and elements may have used any of our builds. Put on one zero, their energies agreed within 0.13 meV per atom in nine of ten, but about one magnetic run in fifty ended in another state."}, "notes": ["A learned potential took the relaxation's first steps, and DFT finished it. No distortion of lower symmetry was looked for, except any that an order of spins or orbitals brings, so the crystal may be unstable against one.", "The hull is built from a list of measured and predicted phases of these elements, in the same method. Most of those were relaxed by a learned potential and then loosely by DFT, which in a few left the potential's cell as it was.", "The states at the Fermi level are averaged over about 0.1 eV.", "The formation energy is relative to fcc Ca, fcc Al and diamond Si.", "Our list of phases has no other structure of this formula, so none was compared."], "values": {"formation_energy_eV_per_atom": -0.371, "energy_above_hull_meV_per_atom": 33, "cohesive_energy_eV_per_atom": 3.64, "band_gap_eV": 0.0, "states_at_fermi_level_per_eV_per_atom": 0.38, "unenhanced_sommerfeld_coefficient_mJ_per_K2_per_mol_of_atoms": 0.91, "density_g_per_cm3": 2.6, "volume_Å3_per_atom": 20.16, "magnetic_order": "none", "dimensions_of_bonding": 3, "is_polar": false, "nearest_neighbours_Å": {"Al–Al": 2.75, "Al–Si": 2.8, "Ca–Si": 3.23}, "neighbours": {"Ca": "3 Si at 3.23 Å, 9 Al (6 at 3.25 and 3 at 3.28 Å) and 4 Ca (3 at 3.38 and 1 at 3.47 Å)", "Al": "4 Al at 2.75 Å, 2 Si at 2.80 Å and 6 Ca (4 at 3.25 and 2 at 3.28 Å) [icosahedron]", "Si": "6 Al at 2.80 Å and 6 Ca at 3.23 Å [icosahedron]"}, "lowest_mixture_of_other_formulas": [{"formula": "CaAl2", "space_group": "Fd-3m", "share_of_atoms": 0.5, "formation_energy_eV_per_atom": -0.363, "structure_is_from": "the Materials Project"}, {"formula": "CaAlSi", "space_group": "P-6m2", "share_of_atoms": 0.5, "formation_energy_eV_per_atom": -0.445, "structure_is_from": "the Materials Project"}], "energy_above_that_mixture_meV_per_atom": 33}, "structure": {"cell": {"a": 5.505, "c": 13.825}, "sites": [["Ca", "6c", 0, 0, 0.3745], ["Al", "9d", 0.5, 0, 0.5], ["Si", "3a", 0, 0, 0]], "relaxed_in": "r²SCAN", "before_relaxation": {"source": "a calculated one from the Alexandria database", "space_group": "R-3m", "cell": {"a": 5.499, "c": 14.028}, "sites": [["Ca", "6c", 0, 0, 0.3745], ["Al", "9d", 0.5, 0, 0.5], ["Si", "3a", 0, 0, 0]]}}, "notes_on_the_results": {"notes": ["The relaxed crystal is itself among the listed phases, one from Alexandria.", "No lower state came from starting with parallel or opposed spins."]}, "run_times": {"relaxation_and_ground_state": ["The learned potential PET-MAD, first guess at the structure, which DFT may not use (6 atoms): 11 s on 4 vCPUs (AMD EPYC).", "r²SCAN single point, 9 runs: from 6 s (6 atoms, 320 k-points, light settings) to 14 s (12 atoms, 200 k-points, spin-polarised, light settings) on 4 vCPUs (AMD EPYC), summing to 81 s.", "r²SCAN single point, 2 runs (12 atoms, spin-polarised, light settings): 9 s (160 k-points) and 10 s (200 k-points) on 16 vCPUs (AMD EPYC).", "r²SCAN relaxation (6 atoms, 7×7×7 k-mesh, 5 steps): 10 s on 4 vCPUs (AMD EPYC).", "r²SCAN relaxation (6 atoms, 9×9×9 k-mesh, 5 steps): 7 s on 16 vCPUs (AMD EPYC).", "r²SCAN single point with band energies (6 atoms, 7×7×7 k-mesh, bands at 189 k-points): 9 s on 4 vCPUs (AMD EPYC).", "Together these used 14 vCPU-minutes."]}}